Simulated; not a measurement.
{"formula": "La2Fe3CoSi4", "space_group": "P-4m2", "property": "orbital make-up of the electronic states", "method": {"name": "r²SCAN, with Löwdin's projections of the states", "program": "our DFT code", "known_error": "In our tests on 61 crystals, our DFT code and VASP agreed within 0.05 eV on a centre and 1 point on a share nine times in ten, but another choice of orbitals often changes a share by 10 to 60% of itself, and typically moves a centre by 0.1 eV, or by 0.3 for an early metal's d and 0.7 for a metal's p."}, "notes": ["Our DFT code projects the states on free atoms' orbitals, made orthogonal by Löwdin's method, and our own script averages over energy, so counts and shares are approximate.", "A shell's centre is the mean energy of the middle 80% of its filled states, over all its element's atoms, and its marks are the means around their 10% and 90% points. Its count includes its share of the bonds, so a formally empty shell has one too.", "Energies are from the Fermi level, and states are counted down to −12 eV, or −17 for La 5d and Si 3p. A shell may have gaps between its marks, so its centre is a mean and needn't be a level. Weight in a distant band can pull a mark far out, and the centre too.", "Densities of states are of both spins, and are converged to about 5%, except beside narrow peaks and in dips. Those at the Fermi level are averaged over about 0.1 eV, so beside a steep edge they take in its tail.", "The rest of the states lies in shells that aren't named, such as most elements' outer s, or in no orbital, as between the atoms. Most metals' empty p shells aren't projected on, so their neighbours' counts and shares take in part of that weight.", "The d shell of La is wide enough to take in part of the neighbours' states, so its weight in the filled states and at the Fermi level can be too high.", "The f shell of La is empty in the free atom, so its count is mixed in from other states, and its weight in the filled states and at the Fermi level depends much on the projection.", "The remaining notes are on the crystal's structure and ground state.", "r²SCAN puts the magnetic metals Cr, Fe and Co too low in energy beside many of their compounds, so one that has been made can seem unstable, most of all where that element is among its competing phases.", "r²SCAN can give a metal moments that are too large, or that the real one lacks, and can choose the wrong order."], "caution": "The crystal's structure or ground state is in some doubt; see the notes after the results.", "values": {"filled_shells": {"La 5d": {"electrons_per_atom": 2.4, "centre_eV": -2.73, "lower_mark_eV": -8.0, "upper_mark_eV": -0.4}, "La 4f": {"electrons_per_atom": 0.2, "centre_eV": -1.92, "lower_mark_eV": -5.3, "upper_mark_eV": -0.3}, "Fe 3d": {"electrons_per_atom": 6.8, "centre_eV": -2.32, "lower_mark_eV": -4.0, "upper_mark_eV": -0.5}, "Co 3d": {"electrons_per_atom": 7.9, "centre_eV": -2.12, "lower_mark_eV": -3.7, "upper_mark_eV": -0.8}, "Si 3p": {"electrons_per_atom": 3.1, "centre_eV": -3.05, "lower_mark_eV": -6.2, "upper_mark_eV": -1.0}}, "states_at_the_fermi_level_per_eV_per_atom": 0.5, "mean_states_per_eV_per_atom_in_ranges_from_the_fermi_level": {"−1.5 to 0 eV": 0.93, "−0.3 to 0 eV": 0.62, "0 to 0.3 eV": 0.43, "0 to 1.5 eV": 0.61}, "shares_at_the_fermi_level_percent": {"Fe 3d": 45, "La 5d": 19, "Si 3p": 12, "Co 3d": 12, "La 4f": 2, "the rest": 9}, "states_at_the_fermi_level_per_eV_per_atom_of_its_element": {"La 5d": 0.48, "La 4f": 0.056, "Fe 3d": 0.75, "Co 3d": 0.59, "Si 3p": 0.15}}, "structure": {"cell": {"a": 4.094, "c": 10.074}, "sites": [["La", "2g", 0, 0.5, 0.2527], ["Fe", "1a", 0, 0, 0], ["Fe", "1b", 0.5, 0.5, 0], ["Fe", "1c", 0.5, 0.5, 0.5], ["Co", "1d", 0, 0, 0.5], ["Si", "2g", 0, 0.5, 0.6109], ["Si", "2g", 0, 0.5, 0.8792]], "relaxed_in": "r²SCAN", "starting_structure": "a guess, made by putting other elements into another crystal's structure, and relaxing or resizing it with learned potentials"}, "ground_state": {"method": "r²SCAN", "program": "our DFT code", "energy_above_hull_meV_per_atom": 38, "magnetic_order": "antiferromagnetic"}, "notes_on_the_results": {"notes": ["Within 1.5 eV of the Fermi level the density of states, per eV and atom and averaged over about 0.1 eV, is highest (1.18) at −0.95 eV. Within 1.5 eV of the Fermi level it is lowest (0.41) at +0.15 eV.", "The remaining notes are on the crystal's structure and ground state.", "In its magnetic order, a distortion strains the crystal by up to 1.0%, which is averaged out in the structure that is given."]}, "run_times": {"this_property": ["Our DFT code, r²SCAN single point with density of states (20 atoms, 7×7×7 k-mesh, 12×12×12 k-mesh for the density of states, spin-polarised): 13 min on 16 vCPUs (AMD EPYC)."]}}